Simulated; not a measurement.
{"formula": "Sc4PdInGa2", "space_group": "R-3m", "property": "Bader charges", "method": {"name": "r²SCAN, with Bader's analysis of the density", "program": "our DFT code", "known_error": "In our tests on over 100 crystals, our DFT code's and VASP's mean charges of an element differed by 0.01 e in the median, and by about 0.3 e at most, in perchlorates, where our DFT code's match a calculation with all the electrons."}, "notes": ["Sites are numbered by element in the order of the structure's list, and are given only where an element's atoms differ by 0.05 e or more.", "A Bader charge is not an oxidation state: in a salt it's usually smaller, and in an alloy it also counts how the atoms share the space.", "Our own script averages the atoms' charges, and gives any maximum of the density on a bond between two like atoms of a non-metal or metalloid to those atoms.", "Electrons between the atoms, as in an electride, count as an atom's unless the density has a maximum there."], "structure": {"cell": {"a": 4.793, "c": 23.495}, "sites": [["Sc", "6c", 0, 0, 0.1191], ["Sc", "6c", 0, 0, 0.3708], ["Pd", "3a", 0, 0, 0], ["In", "3b", 0, 0, 0.5], ["Ga", "6c", 0, 0, 0.2497]], "relaxed_in": "r²SCAN", "starting_structure": "a calculated one from the Alexandria database"}, "values": {"mean_charges_e": {"Sc": 1.46, "Pd": -1.83, "In": -1.27, "Ga": -1.37}, "charges_of_unlike_sites_e": {"Sc1": 1.42, "Sc2": 1.5}, "mean_basin_volumes_Å3": {"Sc": 12.1, "Pd": 27.2, "In": 29.0, "Ga": 25.7}}, "ground_state": {"method": "r²SCAN", "program": "our DFT code", "energy_above_hull_meV_per_atom": 68, "magnetic_order": "none"}, "run_times": {"this_property": ["Our DFT code, r²SCAN single point with Bader charges (8 atoms, 784 k-points): 26 s on 4 vCPUs (Intel Xeon)."]}}